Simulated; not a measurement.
{"formula": "V6MnFe", "space_group": "P4/mmm", "property": "plasma frequency and Fermi velocity", "method": {"name": "r²SCAN", "program": "The DFT code and BoltzTraP2 26.3.1", "known_error": "In our tests on 28 metals, its plasma frequencies missed the measured ones by 13% in the median and were mostly too high, most of all in the magnets Fe and FeSn, at 1.7 and 2.6 times the measured."}, "notes": ["BoltzTraP2 interpolated the bands from 189 irreducible k-points. The sums over the Fermi surface are at 300 K, without spin–orbit coupling. The plasma frequency is Drude's, unscreened. All electrons are taken to have one mean free path λ, which isn't calculated. Correlations that make electrons heavier are left out.", "These are the figures of the magnetic order that is given, and can change much with that order.", "The remaining notes are on the crystal's structure and ground state.", "r²SCAN puts the magnetic metals Cr, Fe and Co too low in energy beside many of their compounds, so one that has been made can seem unstable, most of all where that element is among its competing phases.", "r²SCAN can give a metal moments that are too large, or that the real one lacks, and can choose the wrong order."], "values": {"plasma_frequency_eV": 5.26, "rms_fermi_velocity_1e5_m_per_s": 4.18, "resistivity_times_mean_free_path_1e-16_ohm_m2": 7.91, "lowest_plasma_frequency_eV": 5.2, "highest_plasma_frequency_eV": 5.37, "resistivity_times_mean_free_path_along_best_axis_1e-16_ohm_m2": 7.91, "resistivity_times_mean_free_path_along_worst_axis_1e-16_ohm_m2": 7.91, "spin_polarisation_of_current_percent": -41}, "structure": {"cell": {"a": 4.157, "c": 5.88}, "sites": [["V", "1a", 0, 0, 0], ["V", "1d", 0.5, 0.5, 0.5], ["V", "4i", 0, 0.5, 0.2506], ["Mn", "1b", 0, 0, 0.5], ["Fe", "1c", 0.5, 0.5, 0]], "relaxed_in": "r²SCAN", "starting_structure": "a calculated one from the Open Quantum Materials Database"}, "ground_state": {"method": "r²SCAN", "program": "dft", "energy_above_hull_meV_per_atom": 32, "magnetic_order": "ferrimagnetic"}, "notes_on_the_results": {"notes": ["The plasma frequency is 5.20 eV in the ab plane and 5.37 along c, with a root mean square of 5.26.", "The mean plasma frequency is 2.87 eV for the majority spin and 4.41 eV for the minority spin, which add in squares. In these sums the two spins have 0.17 and 0.59 states per eV and atom, with root-mean-square velocities of 4.79 and 3.99 × 10⁵ m/s. With one relaxation time, the current's spin polarisation is 41%, in favour of the minority spin."]}, "run_times": {"this_property": ["r²SCAN single point with band energies, 3 runs (8 atoms, 864 k-points, spin-polarised): from 15 s (bands at 84 k-points) to 25 s (bands at 320 k-points) on 16 vCPUs (AMD EPYC), summing to 55 s.", "BoltzTraP2, band interpolation and Boltzmann transport, 2 runs (8 atoms): 8 s (18 bands, 84 irreducible k-points) and 8 s (17 bands, 189 irreducible k-points) on 4 vCPUs (AMD EPYC).", "Together these used 16 vCPU-minutes."]}}